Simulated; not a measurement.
{"formula": "Sc2Si", "space_group": "Pnma", "property": "plasma frequency and Fermi velocity", "method": {"name": "r²SCAN", "program": "The DFT code and BoltzTraP2 26.3.1", "known_error": "In our tests on 28 metals, its plasma frequencies missed the measured ones by 13% in the median and were mostly too high, most of all in the magnets Fe and FeSn, at 1.7 and 2.6 times the measured."}, "notes": ["BoltzTraP2 interpolated the bands from 966 irreducible k-points. The sums over the Fermi surface are at 300 K, without spin–orbit coupling. The plasma frequency is Drude's, unscreened. All electrons are taken to have one mean free path λ, which isn't calculated. Correlations that make electrons heavier are left out.", "These are the figures of the magnetic order that is given, and can change much with that order.", "The remaining notes are on the crystal's structure and ground state.", "r²SCAN can give a metal moments that are too large, or that the real one lacks, and can choose the wrong order."], "values": {"plasma_frequency_eV": 1.78, "rms_fermi_velocity_1e5_m_per_s": 2.35, "resistivity_times_mean_free_path_1e-16_ohm_m2": 39.8, "lowest_plasma_frequency_eV": 1.26, "highest_plasma_frequency_eV": 2.24, "resistivity_times_mean_free_path_along_best_axis_1e-16_ohm_m2": 27.8, "resistivity_times_mean_free_path_along_worst_axis_1e-16_ohm_m2": 67.1, "spin_polarisation_of_current_percent": 15}, "structure": {"cell": {"a": 7.121, "b": 4.092, "c": 8.423}, "sites": [["Sc", "4c", 0.0352, 0.25, 0.1685], ["Sc", "4c", 0.1395, 0.25, 0.5631], ["Si", "4c", 0.2481, 0.25, 0.8715]], "relaxed_in": "r²SCAN", "starting_structure": "a calculated one from the Open Quantum Materials Database"}, "ground_state": {"method": "r²SCAN", "program": "dft", "energy_above_hull_meV_per_atom": 58, "magnetic_order": "ferromagnetic"}, "notes_on_the_results": {"notes": ["The plasma frequency is 2.24 eV along b, 1.69 along c and 1.26 along a, with a root mean square of 1.78.", "The resistivity times λ is 27.8 × 10⁻¹⁶ Ω m² along b, 40.8 along c and 67.1 along a, with a harmonic mean of 39.8.", "The mean plasma frequency is 1.35 eV for the majority spin and 1.16 eV for the minority spin, which add in squares. In these sums the two spins have 0.19 and 0.25 states per eV and atom, with root-mean-square velocities of 2.72 and 2.03 × 10⁵ m/s. With one relaxation time, the current's spin polarisation is 15%, in favour of the majority spin."]}, "run_times": {"this_property": ["r²SCAN single point with band energies, 8 runs (12 atoms, 360 k-points, spin-polarised): from 26 s (bands at 320 k-points) to 62 s (bands at 483 k-points) on 16 vCPUs (AMD EPYC), summing to 5.5 min.", "BoltzTraP2, band interpolation and Boltzmann transport, 4 runs (12 atoms, 15 bands): from 5 s (69 irreducible k-points) to 10 s (966 irreducible k-points) on 4 vCPUs (Intel Xeon), summing to 25 s.", "Together these used 90 vCPU-minutes."]}}